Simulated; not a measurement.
{"formula": "(H3O)C2O2Cl3·5H2O", "space_group": "P-1", "property": "Bader charges", "method": {"name": "r²SCAN+rVV10, with Bader's analysis of the density", "program": "our DFT code", "known_error": "In our tests on over 100 crystals, our DFT code's and VASP's mean charges of an element differed by 0.01 e in the median, and by about 0.3 e at most, in perchlorates, where our DFT code's match a calculation with all the electrons."}, "notes": ["Sites are numbered by element in the order of the structure's list, and are given only where an element's atoms differ by 0.05 e or more.", "A Bader charge is not an oxidation state: in a salt it's usually smaller, and in an alloy it also counts how the atoms share the space.", "Our own script averages the atoms' charges, and gives any maximum of the density on a bond between two like atoms of a non-metal or metalloid to those atoms.", "The remaining notes are on the crystal's structure and ground state.", "In a crystal of molecules, the gap in r²SCAN+rVV10 was typically 35 to 45% narrower than by G₀W₀ in our tests."], "structure": {"cell": {"a": 8.529, "b": 8.616, "c": 8.68, "alpha": 87.79, "beta": 60.49, "gamma": 73.32}, "sites": [["C", "2i", 0.0232, 0.033, 0.2303], ["C", "2i", 0.0538, 0.8447, 0.2056], ["H", "2i", 0.0327, 0.5574, 0.7455], ["H", "2i", 0.1591, 0.6716, 0.6829], ["H", "2i", 0.2151, 0.2576, 0.1424], ["H", "2i", 0.2846, 0.3869, 0.0124], ["H", "2i", 0.2696, 0.4749, 0.4589], ["H", "2i", 0.299, 0.4116, 0.2702], ["H", "2i", 0.3137, 0.4436, 0.7448], ["H", "2i", 0.3491, 0.8871, 0.6578], ["H", "2i", 0.365, 0.9686, 0.2076], ["H", "2i", 0.457, 0.2452, 0.3631], ["H", "2i", 0.4921, 0.4547, 0.7471], ["H", "2i", 0.4967, 0.1813, 0.7599], ["H", "2i", 0.503, 0.9589, 0.6843], ["O", "2i", 0.1421, 0.8747, 0.7115], ["O", "2i", 0.1653, 0.0719, 0.1958], ["O", "2i", 0.1651, 0.5561, 0.6713], ["O", "2i", 0.2163, 0.3713, 0.1395], ["O", "2i", 0.364, 0.4173, 0.3371], ["O", "2i", 0.405, 0.3892, 0.7833], ["O", "2i", 0.4862, 0.8689, 0.6145], ["O", "2i", 0.4783, 0.9341, 0.2193], ["Cl", "2i", 0.0033, 0.7786, 0.4185], ["Cl", "2i", 0.1019, 0.1948, 0.8557], ["Cl", "2i", 0.2907, 0.7384, 0.0432]], "relaxed_in": "r²SCAN+rVV10", "starting_structure": "a calculated one from the Materials Project"}, "values": {"mean_charges_e": {"C": 1.12, "H": 0.65, "O": -1.27, "Cl": -0.17}, "charges_of_unlike_sites_e": {"C1": 1.88, "C2": 0.36}, "mean_basin_volumes_Å3": {"C": 5.2, "H": 1.6, "O": 18.1, "Cl": 28.2}}, "ground_state": {"method": "r²SCAN+rVV10", "program": "our DFT code", "energy_above_hull_meV_per_atom": 97, "magnetic_order": "none"}, "run_times": {"this_property": ["Our DFT code, r²SCAN+rVV10 single point with Bader charges (52 atoms, 80 k-points): 31 s on 16 vCPUs (AMD EPYC)."]}}